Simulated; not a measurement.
{"formula": "ZnSnO3", "space_group": "R-3c", "property": "Mössbauer parameters", "of": {"nucleus": "119Sn"}, "method": {"name": "r²SCAN", "program": "dft", "known_error": "In our tests its isomer shifts missed 27 measured ones by 0.12 mm/s on average, and its splittings were typically a quarter off, and too large for tin(II)."}, "notes": ["The parameters are for atoms at rest. Velocities are for the γ ray of 23.87 keV. The splitting has the sign of eQVzz, for the excited level's tabulated quadrupole moment Q of −132 mb (Stone, IAEA, INDC(NDS)-0833, 2021).", "The isomer shift is against CaSnO₃ or SnO₂, from the density at the nucleus by a straight line that is fitted to the measured shifts of 27 sites. How well it ranks similar crystals hasn't been tested.", "Spin–orbit coupling is left out, which can move the gradients at and beside Sn. In our tests it moved some heavy elements' by next to nothing, and Bi's in Bi₂Se₃ by over half.", "The remaining notes are on the crystal's structure and ground state.", "The gap of an oxide of Zn, Cd, In or tetravalent Sn in r²SCAN is often half the real one."], "caution": "The crystal's structure or ground state is in some doubt; see the notes after the results.", "values": {"sites": {"Sn": {"isomer_shift_mm_per_s": 0.06, "quadrupole_splitting_mm_per_s": 0.03, "Vzz_1e21_V_per_m2": -0.36, "asymmetry": 0, "Vzz_axis": "along c"}}}, "structure": {"cell": {"a": 5.306, "c": 14.04}, "sites": [["Zn", "6a", 0, 0, 0.25], ["Sn", "6b", 0, 0, 0], ["O", "18e", 0.3611, 0, 0.25]], "relaxed_in": "r²SCAN", "starting_structure": "a calculated one from the Open Quantum Materials Database"}, "ground_state": {"method": "r²SCAN", "program": "dft", "energy_above_hull_meV_per_atom": 50, "magnetic_order": "none"}, "notes_on_the_results": {"notes": ["By Löwdin's projections, Sn's valence shell holds 0.83 s and 1.52 p electrons, of which the p orbital along the axis of Vzz holds 0.51 electrons, and the two across it 0.50 each on average. These counts move charge from anions to cations, so they compare only between sites with like neighbours, and to about 0.03 electron. In our tests an imbalance of under 0.2 electron followed the gradient poorly. In a few test crystals an s electron was worth about +3.6 mm/s of shift, and a p electron −0.4.", "The remaining notes are on the crystal's structure and ground state.", "Another structure of this formula, one from the Materials Project in space group R3c, lies 18 meV per atom below the crystal."]}, "run_times": {"this_property": ["r²SCAN single point with electric field gradients (10 atoms, 7×7×7 k-mesh): 6 s on 4 vCPUs (AMD EPYC).", "r²SCAN single point (10 atoms, 7×7×7 k-mesh): 7 s on 4 vCPUs (AMD EPYC).", "Together these used 52 vCPU-seconds."]}}